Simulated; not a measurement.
{"series": "Adatoms on Au(111)", "what_changes": "the adatom", "about": "These values are gathered from the members' own records, and the series may have further members that aren't given here. A pair of members is compared in the methods that have both. The methods disagree on it if two put it in opposite orders, each by more than any stated margin, and it's otherwise too close to tell if one is within that margin. Signs are counted likewise. A percentage is null where the mean size is within the margin. Agreement between methods doesn't show that they're right.", "quantities": [{"quantity": "barrier for hopping, in the easiest direction, in eV", "methods_and_checks": ["Plane-wave PAW in the DFT code. Sites and paths were searched on a learned potential that was corrected to each member's first method, and were converged in every semilocal one, while any hybrid's values are single points. A barrier for hopping is the highest saddle on the lowest route that was found from the adatom's lowest site to a copy of it, less that site's energy. On flat faces, mostly of metals, r²SCAN+rVV10's barriers have a median error of 26% against 87 measurements, which misses our mark of 20%."], "members": [{"member": "H", "r²SCAN+rVV10": 0.041, "PBEsol": 0.052, "RPBE": 0.036}, {"member": "B", "r²SCAN+rVV10": 0.167, "PBEsol": 0.184, "RPBE": 0.088}, {"member": "C", "r²SCAN+rVV10": 0.544, "PBEsol": 0.561, "RPBE": 0.529}, {"member": "N", "r²SCAN+rVV10": 0.665, "PBEsol": 0.687, "RPBE": 0.599}, {"member": "O", "r²SCAN+rVV10": 0.52, "PBEsol": 0.503, "RPBE": 0.435}, {"member": "F", "r²SCAN+rVV10": 0.104, "PBEsol": 0.078, "RPBE": 0.082}, {"member": "Na", "r²SCAN+rVV10": 0.023, "PBEsol": 0.022, "RPBE": 0.02}, {"member": "Mg", "r²SCAN+rVV10": 0.053, "PBEsol": 0.057, "RPBE": 0.036}, {"member": "Al", "r²SCAN+rVV10": 0.086, "PBEsol": 0.092, "RPBE": 0.053}, {"member": "Si", "note": "Its own record lists a doubt, and the adatom is only metastable on the surface.", "r²SCAN+rVV10": 0.206, "PBEsol": 0.193, "RPBE": 0.16}, {"member": "P", "r²SCAN+rVV10": 0.402, "PBEsol": 0.383, "RPBE": 0.358}, {"member": "S", "r²SCAN+rVV10": 0.474, "PBEsol": 0.48, "RPBE": 0.451}, {"member": "Cl", "r²SCAN+rVV10": 0.054, "PBEsol": 0.056, "RPBE": 0.041}, {"member": "Ti", "note": "Its own record lists a doubt, and the adatom is only metastable on the surface.", "r²SCAN+rVV10": 0.028, "PBEsol": 0.064, "RPBE": 0.029}, {"member": "V", "r²SCAN+rVV10": 0.031, "PBEsol": 0.048, "RPBE": 0.023}, {"member": "Cr", "r²SCAN+rVV10": 0.065, "PBEsol": 0.077, "RPBE": 0.046}, {"member": "Mn", "r²SCAN+rVV10": 0.068, "PBEsol": 0.079, "RPBE": 0.052}, {"member": "Fe", "r²SCAN+rVV10": 0.119, "PBEsol": 0.117, "RPBE": 0.086}, {"member": "Co", "r²SCAN+rVV10": 0.101, "PBEsol": 0.115, "RPBE": 0.081}, {"member": "Ni", "r²SCAN+rVV10": 0.108, "PBEsol": 0.155, "RPBE": 0.111}, {"member": "Cu", "r²SCAN+rVV10": 0.123, "PBEsol": 0.136, "RPBE": 0.102}, {"member": "Zn", "r²SCAN+rVV10": 0.099, "PBEsol": 0.107, "RPBE": 0.08}, {"member": "Ga", "note": "Its own record lists a doubt.", "r²SCAN+rVV10": 0.09, "PBEsol": 0.098, "RPBE": 0.053}, {"member": "Y", "r²SCAN+rVV10": 0.072, "PBEsol": 0.071, "RPBE": 0.058}, {"member": "Zr", "note": "Its own record lists a doubt, and the adatom is only metastable on the surface.", "r²SCAN+rVV10": 0.066, "PBEsol": 0.086, "RPBE": 0.035}, {"member": "Nb", "note": "Its own record lists a doubt, and the adatom is only metastable on the surface.", "r²SCAN+rVV10": 0.031, "PBEsol": 0.057, "RPBE": 0.024}, {"member": "Mo", "r²SCAN+rVV10": 0.059, "PBEsol": 0.065, "RPBE": 0.044}, {"member": "Ru", "r²SCAN+rVV10": 0.086, "PBEsol": 0.099, "RPBE": 0.073}, {"member": "Rh", "note": "Its own record lists a doubt.", "r²SCAN+rVV10": 0.106, "PBEsol": 0.144, "RPBE": 0.118}, {"member": "Pd", "r²SCAN+rVV10": 0.128, "PBEsol": 0.138, "RPBE": 0.107}, {"member": "Ag", "r²SCAN+rVV10": 0.087, "PBEsol": 0.1, "RPBE": 0.074}, {"member": "In", "r²SCAN+rVV10": 0.061, "PBEsol": 0.068, "RPBE": 0.036}, {"member": "Sn", "r²SCAN+rVV10": 0.122, "PBEsol": 0.123, "RPBE": 0.088}, {"member": "Sb", "r²SCAN+rVV10": 0.216, "PBEsol": 0.197, "RPBE": 0.184}, {"member": "Hf", "note": "Its own record lists a doubt, and the adatom is only metastable on the surface.", "r²SCAN+rVV10": 0.084, "PBEsol": 0.1, "RPBE": 0.052}, {"member": "Ta", "note": "Its own record lists a doubt, and the adatom is only metastable on the surface. A rearranged structure has an adsorption energy of -6.59 eV in r²SCAN+rVV10.", "r²SCAN+rVV10": 0.07, "PBEsol": 0.097, "RPBE": 0.036}, {"member": "W", "note": "Its own record lists a doubt, and the adatom is only metastable on the surface. A rearranged structure has an adsorption energy of -4.75 eV in r²SCAN+rVV10.", "r²SCAN+rVV10": 0.06, "PBEsol": 0.047, "RPBE": 0.04}, {"member": "Re", "r²SCAN+rVV10": 0.123, "PBEsol": 0.108, "RPBE": 0.103}, {"member": "Os", "r²SCAN+rVV10": 0.131, "PBEsol": 0.113, "RPBE": 0.092}, {"member": "Ir", "note": "Its own record lists a doubt.", "r²SCAN+rVV10": 0.115, "PBEsol": 0.159, "RPBE": 0.118}, {"member": "Pt", "r²SCAN+rVV10": 0.168, "PBEsol": 0.173, "RPBE": 0.14}, {"member": "Au", "r²SCAN+rVV10": 0.131, "PBEsol": 0.142, "RPBE": 0.117}, {"member": "Pb", "r²SCAN+rVV10": 0.1, "PBEsol": 0.105, "RPBE": 0.073}, {"member": "Bi", "r²SCAN+rVV10": 0.18, "PBEsol": 0.162, "RPBE": 0.151}], "agreement": {"margin": 0.02, "all methods": {"on_each_member's_sign": {"agree": 43, "disagree": 0, "too_close_to_tell": 1}, "on_each_pair's_order": {"agree": 632, "disagree": 9, "too_close_to_tell": 305}}, "PBEsol against r²SCAN+rVV10": {"on_each_member's_sign": {"agree": 44, "disagree": 0}, "on_each_pair's_order": {"agree": 688, "disagree": 2, "too_close_to_tell": 256}, "mean_difference": 0.00752, "mean_absolute_difference_as_percent_of_the_mean_size": 10.3, "mean_absolute_difference_in_changes_between_members_as_percent_of_their_mean_size": 14.6}, "RPBE against r²SCAN+rVV10": {"on_each_member's_sign": {"agree": 43, "disagree": 0, "too_close_to_tell": 1}, "on_each_pair's_order": {"agree": 674, "disagree": 5, "too_close_to_tell": 267}, "mean_difference": -0.0239, "mean_absolute_difference_as_percent_of_the_mean_size": 17.1, "mean_absolute_difference_in_changes_between_members_as_percent_of_their_mean_size": 15.7}}}, {"quantity": "adsorption energy, in eV", "methods_and_checks": ["Plane-wave PAW in the DFT code. Sites and paths were searched on a learned potential that was corrected to each member's first method, and were converged in every semilocal one, while any hybrid's values are single points. An adsorption energy is from the clean slab and the free atom, and is negative where the atom binds. Against 26 measured adsorption energies of metal atoms, nearly all on metals, r²SCAN+rVV10's median error is 26% (0.53 eV; always guessing the measured median gives 15%), and it binds too strongly in 21. That misses our mark of 10%."], "members": [{"member": "H", "r²SCAN+rVV10": -2.152, "PBEsol": -2.315, "RPBE": -1.922}, {"member": "B", "r²SCAN+rVV10": -4.665, "PBEsol": -5.128, "RPBE": -4.343}, {"member": "C", "r²SCAN+rVV10": -4.29, "PBEsol": -5.103, "RPBE": -4.135}, {"member": "N", "r²SCAN+rVV10": -2.241, "PBEsol": -3.129, "RPBE": -2.238}, {"member": "O", "r²SCAN+rVV10": -3.097, "PBEsol": -3.649, "RPBE": -2.809}, {"member": "F", "r²SCAN+rVV10": -2.988, "PBEsol": -3.184, "RPBE": -2.677}, {"member": "Na", "r²SCAN+rVV10": -2.478, "PBEsol": -2.447, "RPBE": -2.008}, {"member": "Mg", "r²SCAN+rVV10": -2.214, "PBEsol": -2.194, "RPBE": -1.529}, {"member": "Al", "r²SCAN+rVV10": -3.529, "PBEsol": -3.686, "RPBE": -2.884}, {"member": "Si", "note": "Its own record lists a doubt, and the adatom is only metastable on the surface.", "r²SCAN+rVV10": -4.336, "PBEsol": -4.632, "RPBE": -3.75}, {"member": "P", "r²SCAN+rVV10": -3.736, "PBEsol": -4.152, "RPBE": -3.236}, {"member": "S", "r²SCAN+rVV10": -3.891, "PBEsol": -4.199, "RPBE": -3.3}, {"member": "Cl", "r²SCAN+rVV10": -2.692, "PBEsol": -2.73, "RPBE": -2.12}, {"member": "Ti", "note": "Its own record lists a doubt, and the adatom is only metastable on the surface.", "r²SCAN+rVV10": -3.605, "PBEsol": -4.306, "RPBE": -3.299}, {"member": "V", "r²SCAN+rVV10": -3.137, "PBEsol": -3.518, "RPBE": -2.692}, {"member": "Cr", "r²SCAN+rVV10": -2.482, "PBEsol": -2.689, "RPBE": -1.986}, {"member": "Mn", "r²SCAN+rVV10": -2.815, "PBEsol": -3.041, "RPBE": -2.164}, {"member": "Fe", "r²SCAN+rVV10": -3.127, "PBEsol": -3.399, "RPBE": -2.43}, {"member": "Co", "r²SCAN+rVV10": -3.104, "PBEsol": -3.312, "RPBE": -2.337}, {"member": "Ni", "r²SCAN+rVV10": -3.026, "PBEsol": -3.576, "RPBE": -2.512}, {"member": "Cu", "r²SCAN+rVV10": -3.052, "PBEsol": -3.033, "RPBE": -2.183}, {"member": "Zn", "r²SCAN+rVV10": -1.414, "PBEsol": -1.391, "RPBE": -0.619}, {"member": "Ga", "note": "Its own record lists a doubt.", "r²SCAN+rVV10": -3.037, "PBEsol": -3.165, "RPBE": -2.34}, {"member": "Y", "r²SCAN+rVV10": -4.941, "PBEsol": -5.219, "RPBE": -4.134}, {"member": "Zr", "note": "Its own record lists a doubt, and the adatom is only metastable on the surface.", "r²SCAN+rVV10": -4.602, "PBEsol": -5.437, "RPBE": -4.215}, {"member": "Nb", "note": "Its own record lists a doubt, and the adatom is only metastable on the surface.", "r²SCAN+rVV10": -3.537, "PBEsol": -4.228, "RPBE": -3.146}, {"member": "Mo", "r²SCAN+rVV10": -2.52, "PBEsol": -2.915, "RPBE": -2.026}, {"member": "Ru", "r²SCAN+rVV10": -3.263, "PBEsol": -3.746, "RPBE": -2.561}, {"member": "Rh", "note": "Its own record lists a doubt.", "r²SCAN+rVV10": -3.207, "PBEsol": -3.941, "RPBE": -2.741}, {"member": "Pd", "r²SCAN+rVV10": -3.31, "PBEsol": -3.237, "RPBE": -2.268}, {"member": "Ag", "r²SCAN+rVV10": -2.534, "PBEsol": -2.466, "RPBE": -1.633}, {"member": "In", "r²SCAN+rVV10": -2.97, "PBEsol": -2.996, "RPBE": -2.226}, {"member": "Sn", "r²SCAN+rVV10": -3.738, "PBEsol": -3.897, "RPBE": -2.977}, {"member": "Sb", "r²SCAN+rVV10": -3.33, "PBEsol": -3.598, "RPBE": -2.652}, {"member": "Hf", "note": "Its own record lists a doubt, and the adatom is only metastable on the surface.", "r²SCAN+rVV10": -5.037, "PBEsol": -5.529, "RPBE": -4.295}, {"member": "Ta", "note": "Its own record lists a doubt, and the adatom is only metastable on the surface. A rearranged structure has an adsorption energy of -6.59 eV in r²SCAN+rVV10.", "r²SCAN+rVV10": -4.449, "PBEsol": -5.105, "RPBE": -3.804}, {"member": "W", "note": "Its own record lists a doubt, and the adatom is only metastable on the surface. A rearranged structure has an adsorption energy of -4.75 eV in r²SCAN+rVV10.", "r²SCAN+rVV10": -3.078, "PBEsol": -3.629, "RPBE": -2.615}, {"member": "Re", "r²SCAN+rVV10": -3.056, "PBEsol": -3.307, "RPBE": -2.234}, {"member": "Os", "r²SCAN+rVV10": -3.604, "PBEsol": -4.051, "RPBE": -2.82}, {"member": "Ir", "note": "Its own record lists a doubt.", "r²SCAN+rVV10": -3.656, "PBEsol": -4.395, "RPBE": -3.07}, {"member": "Pt", "r²SCAN+rVV10": -4.202, "PBEsol": -4.432, "RPBE": -3.318}, {"member": "Au", "r²SCAN+rVV10": -2.966, "PBEsol": -2.894, "RPBE": -1.977}, {"member": "Pb", "r²SCAN+rVV10": -3.487, "PBEsol": -3.671, "RPBE": -2.772}, {"member": "Bi", "r²SCAN+rVV10": -3.014, "PBEsol": -3.346, "RPBE": -2.414}], "agreement": {"margin": 0.02, "all methods": {"on_each_member's_sign": {"agree": 44, "disagree": 0}, "on_each_pair's_order": {"agree": 824, "disagree": 94, "too_close_to_tell": 28}}, "PBEsol against r²SCAN+rVV10": {"on_each_member's_sign": {"agree": 44, "disagree": 0}, "on_each_pair's_order": {"agree": 860, "disagree": 64, "too_close_to_tell": 22}, "mean_difference": -0.327, "mean_absolute_difference_as_percent_of_the_mean_size": 10.3, "mean_absolute_difference_in_changes_between_members_as_percent_of_their_mean_size": 35.9}, "RPBE against r²SCAN+rVV10": {"on_each_member's_sign": {"agree": 44, "disagree": 0}, "on_each_pair's_order": {"agree": 844, "disagree": 72, "too_close_to_tell": 30}, "mean_difference": 0.595, "mean_absolute_difference_as_percent_of_the_mean_size": 18.0, "mean_absolute_difference_in_changes_between_members_as_percent_of_their_mean_size": 29.4}}}, {"quantity": "barrier for exchange with a surface atom, in eV", "methods_and_checks": ["Plane-wave PAW in the DFT code. Sites and paths were searched on a learned potential that was corrected to each member's first method, and were converged in every semilocal one, while any hybrid's values are single points. In an exchange the adatom takes a surface atom's place, and that atom becomes the adatom. On flat faces, mostly of metals, r²SCAN+rVV10's barriers have a median error of 26% against 87 measurements, which misses our mark of 20%."], "members": [{"member": "Mg", "r²SCAN+rVV10": 0.633, "PBEsol": 0.787, "RPBE": 0.304}, {"member": "Al", "r²SCAN+rVV10": 0.198, "PBEsol": 0.322, "RPBE": 0.05}, {"member": "Si", "note": "Its own record lists a doubt, and the adatom is only metastable on the surface.", "RPBE": 0.154}, {"member": "Ti", "note": "Its own record lists a doubt, and the adatom is only metastable on the surface.", "r²SCAN+rVV10": 0.339, "PBEsol": 0.451, "RPBE": 0.118}, {"member": "V", "r²SCAN+rVV10": 0.519, "PBEsol": 0.6, "RPBE": 0.245}, {"member": "Mn", "r²SCAN+rVV10": 0.617, "PBEsol": 0.739, "RPBE": 0.302}, {"member": "Ni", "r²SCAN+rVV10": 0.684, "PBEsol": 0.927, "RPBE": 0.505}, {"member": "Zn", "r²SCAN+rVV10": 0.56, "PBEsol": 0.72, "RPBE": 0.315}, {"member": "Ga", "note": "Its own record lists a doubt.", "r²SCAN+rVV10": 0.393, "PBEsol": 0.522, "RPBE": 0.231}, {"member": "Y", "r²SCAN+rVV10": 0.346, "PBEsol": 0.495, "RPBE": 0.113}, {"member": "Zr", "note": "Its own record lists a doubt, and the adatom is only metastable on the surface.", "r²SCAN+rVV10": 0.263, "PBEsol": 0.368, "RPBE": 0.079}, {"member": "Nb", "note": "Its own record lists a doubt, and the adatom is only metastable on the surface.", "r²SCAN+rVV10": 0.253, "PBEsol": 0.335, "RPBE": 0.09}, {"member": "Mo", "r²SCAN+rVV10": 0.681, "PBEsol": 0.609, "RPBE": 0.32}, {"member": "In", "r²SCAN+rVV10": 0.682, "PBEsol": 0.797, "RPBE": 0.439}, {"member": "Sn", "r²SCAN+rVV10": 0.716, "PBEsol": 0.716, "RPBE": 0.377}, {"member": "Hf", "note": "Its own record lists a doubt, and the adatom is only metastable on the surface.", "r²SCAN+rVV10": 0.23, "PBEsol": 0.344, "RPBE": 0.056}, {"member": "Ta", "note": "Its own record lists a doubt, and the adatom is only metastable on the surface. A rearranged structure has an adsorption energy of -6.59 eV in r²SCAN+rVV10.", "r²SCAN+rVV10": 0.109, "PBEsol": 0.278, "RPBE": 0.027}, {"member": "W", "note": "Its own record lists a doubt, and the adatom is only metastable on the surface. A rearranged structure has an adsorption energy of -4.75 eV in r²SCAN+rVV10.", "r²SCAN+rVV10": 0.274, "PBEsol": 0.288, "RPBE": 0.062}, {"member": "Re", "r²SCAN+rVV10": 0.472, "PBEsol": 0.48, "RPBE": 0.184}, {"member": "Os", "r²SCAN+rVV10": 0.659, "PBEsol": 0.633, "RPBE": 0.309}, {"member": "Ir", "note": "Its own record lists a doubt.", "r²SCAN+rVV10": 0.638, "PBEsol": 0.78, "RPBE": 0.422}], "agreement": {"margin": 0.02, "all methods": {"on_each_member's_sign": {"agree": 20, "disagree": 0}, "on_each_pair's_order": {"agree": 152, "disagree": 18, "too_close_to_tell": 20}}, "r²SCAN+rVV10 against RPBE": {"on_each_member's_sign": {"agree": 20, "disagree": 0}, "on_each_pair's_order": {"agree": 161, "disagree": 7, "too_close_to_tell": 22}, "mean_difference": 0.236, "mean_absolute_difference_as_percent_of_the_mean_size": 103.7, "mean_absolute_difference_in_changes_between_members_as_percent_of_their_mean_size": 52.0}, "PBEsol against RPBE": {"on_each_member's_sign": {"agree": 20, "disagree": 0}, "on_each_pair's_order": {"agree": 162, "disagree": 2, "too_close_to_tell": 26}, "mean_difference": 0.332, "mean_absolute_difference_as_percent_of_the_mean_size": 146.1, "mean_absolute_difference_in_changes_between_members_as_percent_of_their_mean_size": 46.1}}}]}